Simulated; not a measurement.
{"formula": "RuIrSi2", "space_group": "Cm", "property": "optical response and colour of a metal", "method": {"name": "r²SCAN", "program": "dft", "known_error": "In our tests on 21 metals, its reflectance near 633 nm missed the measured one by 4 percentage points in the median, but by 19 to 28 in copper, TiN and AuAl₂, and in an earlier test by 38 in VN."}, "notes": ["The spectrum is that of independent particles, without local fields or spin–orbit coupling. The free electrons' damping isn't calculated, but taken as 0.1 eV. The transitions between bands are smeared by 0.1 eV, and their lifetimes, which would smooth peaks and dips, are left out.", "A reflectance is a flat surface's at normal incidence, and the colour is that of its mirror reflection in daylight. They and ε are means over polarisations. The film is free-standing and has that mean ε, and the sunlight is AM1.5G. The sphere is far smaller than the wavelength, and a value for a range is a mean over photon energy. The dip is the lowest clear local minimum from 390 to 750 nm, and its place is only rough.", "The lowest plasmon is taken as the first energy at which ε₁ rises through zero with an ε₂ under 2, or under 5 if that zero is sharp. The strongest peak of energy loss can lie far higher. Over 8 eV ε₁ often grazes zero, so the plasmon can be many eV wide, and another zero could have counted. Its energy hasn't been tested against measurement."], "structure": {"cell": {"a": 8.669, "b": 2.887, "c": 4.264, "beta": 104.18}, "sites": [["Ru", "2a", 0, 0, 0], ["Ir", "2a", 0.2282, 0, 0.5963], ["Si", "2a", 0.4869, 0, 0.4719], ["Si", "2a", 0.7368, 0, 0.109]], "relaxed_in": "r²SCAN", "starting_structure": "a calculated one from the Alexandria database"}, "values": {"unscreened_plasma_energy_of_free_electrons_eV": 4.01, "least_unscreened_plasma_energy_over_polarisations_eV": 2.82, "polarisation_of_plasmon_and_onset": "in the direction in which the crystal conducts best", "lowest_plasmon_eV": 23.85, "interband_onset_eV": null, "reflectance_percent": {"450 nm": 48, "550 nm": 42, "633 nm": 42, "650 nm": 43}, "permittivity_at_633_nm": {"ε1": 11, "ε2": 13}, "dip_in_reflectance": {"wavelength_nm": 590, "reflectance_percent": 42}, "interband_ε2": {"0.5 eV": 12, "0.75 eV": 11, "1 eV": 12, "1.25 eV": 13, "1.5 eV": 17, "2 eV": 13, "3 eV": 21, "5 eV": 11}, "colour_CIELAB": {"L*": 71, "a*": 2, "b*": -6, "C*": 6}, "sunlight_absorbed_by_an_opaque_piece_percent": 53, "daylight_through_a_10_nm_film_percent": 29, "width_of_hyperbolic_range_eV": 0.0, "absorption_of_a_small_sphere_in_water_um2_per_um3": {"400 to 700 nm": 8.7, "700 to 1350 nm": 5.1}, "mean_interband_ε2_from_800_to_2500_nm": 13}, "ground_state": {"method": "r²SCAN", "program": "dft", "energy_above_hull_meV_per_atom": 100, "magnetic_order": "none"}, "notes_on_the_results": {"notes": ["The free electrons' plasma energy is 4.01 eV (5.0 along b, 3.9 at 20° from c and 2.8 at 34° from a). The plasmon is given for light polarised in the direction in which the crystal conducts best. That polarisation's ε₁ first rises through zero at 1.14 eV, but with an ε₂ of 12 that is too damped to count as a plasmon. The lowest zero that is sharp, or has little loss, is the plasmon at 23.85 eV.", "Up to 8 eV, the mean ε₂ of the transitions between bands has local peaks of 17 at 1.6 eV and 21 at 2.9 eV. For light polarised in the direction in which the crystal conducts best, the ε₂ of the transitions between bands is already over 1 at 0.3 eV, the lowest energy that is looked at, so no onset is given. A clear window, in which it stays under 1 just above the plasmon, is looked for only where the plasmon lies under 5 eV.", "At 633 nm, depending on the polarisation, the reflectance runs from 41 to 44%, a contrast of 3 points.", "Between 0.5 and 5 eV, a small sphere of it in water absorbs with its most prominent peak at 1.12 eV, where its cross-section for each volume is 5.0 μm² per μm³ and ε is −0.76 + 12i for the polarisation that absorbs most. By 5 eV that cross-section has risen further, to 33. The sphere's plasmon needs ε₁ near −3.5 and a small ε₂.", "From 6.99 eV to 8 eV, the highest that is looked at, ε₁ is negative for one polarisation and positive for another, and that is the widest of several such stretches. But to count as hyperbolic it has to be larger in size than ε₂ in both, and no such range is 0.05 eV wide. Within that stretch it comes nearest at 7.98 eV, where ε is −1.3 + 12i at 9° from a and 1.2 + 12i nearly perpendicular to the ab plane."]}, "run_times": {"this_property": ["r²SCAN single point with independent-particle optics (4 atoms, 1,152 k-points, 576-point k-mesh for the optics, 49 bands, k·p interpolation between the k-points): 72 s on 4 vCPUs (Intel Xeon)."]}}